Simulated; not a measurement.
{"formula": "C3H3O2N4I", "space_group": "P-1", "property": "effective masses", "method": {"name": "r²SCAN+rVV10 without spin–orbit coupling or phonons, as the bare bands' conductivity masses, averaged over each edge's carriers at 300 K", "program": "The DFT code and BoltzTraP2 26.3.1", "known_error": "We have no test on crystals of molecules or on bands as narrow as its electrons', whose masses depend strongly on the functional, and whose real carriers often hop as small polarons."}, "notes": ["A carrier's mass is the harmonic mean over directions.", "The distance to the next band is the least at one k-point, among the states within 0.1 eV of the edge.", "Spin–orbit coupling on its heavy atoms can change the masses markedly.", "Values are capped at 50 mₑ. A heavier mass is only rough, and the interpolation's noise can make it far too light.", "Coordinates of k are in the reciprocal axes of the conventional cell.", "The remaining notes are on the crystal's structure and ground state.", "In a crystal of molecules, the gap in r²SCAN+rVV10 was typically 35 to 45% narrower than by G₀W₀ in our tests."], "values": {"electron_mass_mₑ": 5.8, "electron_masses_by_direction_mₑ": {"at 10° from [1−10]": 3.5, "at 13° from [110]": 4.7, "at 5° from the normal to the ab plane": 50}, "electron_density_of_states_mass_mₑ": 6.7, "effective_density_of_conduction_states_at_300_K_per_cm3": 4.3e+20, "conduction_bottom_at": "zone-boundary point k = (0, 0.5, 0.5)", "distance_to_the_next_conduction_band_eV": 0.22, "hole_mass_mₑ": 1.8, "hole_masses_by_direction_mₑ": {"at 18° from [10−1]": 0.77, "at 21° from the normal to the ac plane": 2.8, "at 15° from [101]": "over 50"}, "hole_density_of_states_mass_mₑ": 3.6, "effective_density_of_valence_states_at_300_K_per_cm3": 1.7e+20, "valence_top_at": "zone-boundary point k = (0.5, 0.5, 0.5)", "distance_to_the_next_valence_band_eV": 0.36}, "structure": {"cell": {"a": 6.818, "b": 7.135, "c": 7.844, "alpha": 70.89, "beta": 64.19, "gamma": 84.54}, "sites": [["C", "2i", 0.1853, 0.2748, 0.4248], ["C", "2i", 0.2441, 0.1472, 0.7389], ["C", "2i", 0.2685, 0.9533, 0.8417], ["H", "2i", 0.0144, 0.3106, 0.4867], ["H", "2i", 0.2173, 0.2106, 0.3079], ["H", "2i", 0.2914, 0.407, 0.3666], ["O", "2i", 0.2609, 0.9959, 0.1186], ["O", "2i", 0.3163, 0.702, 0.0846], ["N", "2i", 0.2278, 0.126, 0.5808], ["N", "2i", 0.2409, 0.9343, 0.5856], ["N", "2i", 0.2663, 0.8303, 0.7439], ["N", "2i", 0.2846, 0.8785, 0.0265], ["I", "2i", 0.2411, 0.4184, 0.78]], "relaxed_in": "r²SCAN+rVV10", "starting_structure": "a measured one from the Crystallography Open Database"}, "ground_state": {"method": "r²SCAN+rVV10", "program": "dft", "energy_above_hull_meV_per_atom": 571, "magnetic_order": "none"}, "notes_on_the_results": {"notes": ["Holes, whose edge lies at the zone-boundary point k = (0.5, 0.5, 0.5): 0.77 mₑ at 18° from [10−1], 2.83 at 21° from the normal to the ac plane and 67 at 15° from [101], with a harmonic mean of 1.79. Their density-of-states mass, with all bands and valleys, is 3.58 mₑ. At the edge's own wavevector, the next band lies 0.55 eV lower. Among the states within 0.1 eV of the edge, that vertical distance falls to about 0.36 eV."]}, "run_times": {"this_property": ["r²SCAN+rVV10 single point with band energies, 5 runs (26 atoms, 36 k-points): from 12 s (bands at 92 k-points) to 31 s (bands at 320 k-points) on 16 vCPUs, summing to 1.8 min.", "BoltzTraP2, band interpolation and Boltzmann transport (26 atoms, 4 bands, 616 irreducible k-points): 8 s on 4 vCPUs (AMD EPYC).", "Together these used 30 vCPU-minutes."]}}